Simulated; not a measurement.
{"formula": "ZnO", "space_group": "Pbca", "property": "Bader charges", "method": {"name": "r²SCAN, with Bader's analysis of the density", "program": "our DFT code", "known_error": "In our tests on over 100 crystals, our DFT code's and VASP's mean charges of an element differed by 0.01 e in the median, and by about 0.3 e at most, in perchlorates, where our DFT code's match a calculation with all the electrons."}, "notes": ["A Bader charge is not an oxidation state: in a salt it's usually smaller, and in an alloy it also counts how the atoms share the space.", "Our own script averages the atoms' charges, and gives any maximum of the density on a bond between two like atoms of a non-metal or metalloid to those atoms.", "The remaining notes are on the crystal's structure and ground state.", "The gap of an oxide of Zn, Cd, In or tetravalent Sn in r²SCAN is often half the real one."], "caution": "The crystal's structure or ground state is in some doubt; see the notes after the results.", "values": {"mean_charges_e": {"Zn": 1.29, "O": -1.29}, "mean_basin_volumes_Å3": {"Zn": 11.0, "O": 13.8}}, "structure": {"cell": {"a": 5.454, "b": 6.428, "c": 5.64}, "sites": [["Zn", "8c", 0.1834, 0.1341, 0.0898], ["O", "8c", 0.1868, 0.6322, 0.4096]], "relaxed_in": "r²SCAN", "starting_structure": "a calculated one from the Alexandria database"}, "ground_state": {"method": "r²SCAN", "program": "our DFT code", "energy_above_hull_meV_per_atom": 37, "magnetic_order": "none"}, "notes_on_the_results": {"notes": ["The remaining notes are on the crystal's structure and ground state.", "The crystal lies 37 meV per atom above another structure of this formula, a measured one (COD 2300450) in space group P6_3mc."]}, "run_times": {"this_property": ["Our DFT code, r²SCAN single point with Bader charges (16 atoms, 200 k-points): 21 s on 4 vCPUs (AMD EPYC)."]}}